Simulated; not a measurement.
{"formula": "Gd4BC2Br3", "space_group": "P2_1/m", "property": "optical response and colour of a metal", "method": {"name": "r²SCAN", "program": "dft", "known_error": "In our tests on 21 metals, its reflectance near 633 nm missed the measured one by 4 percentage points in the median, but by 19 to 28 in copper, TiN and AuAl₂, and in an earlier test by 38 in VN."}, "notes": ["The spectrum is that of independent particles, without local fields or spin–orbit coupling. The free electrons' damping isn't calculated, but taken as 0.1 eV. The transitions between bands are smeared by 0.1 eV, and their lifetimes, which would smooth peaks and dips, are left out.", "A reflectance is a flat surface's at normal incidence, and the colour is that of its mirror reflection in daylight. They and ε are means over polarisations. The film is free-standing and has that mean ε, and the sunlight is AM1.5G. The sphere is far smaller than the wavelength, and a value for a range is a mean over photon energy.", "These are the figures of the magnetic order that is given, and can change much with that order. The plasma energy and colour can be far off if the moments are false. r²SCAN misplaces the f levels of Gd, so the transitions from or to them are unreliable.", "The lowest plasmon is taken as the first energy at which ε₁ rises through zero with an ε₂ under 2, or under 5 if that zero is sharp. The strongest peak of energy loss can lie far higher. Over 8 eV ε₁ often grazes zero, so the plasmon can be many eV wide, and another zero could have counted. Its energy hasn't been tested against measurement.", "The remaining notes are on the crystal's structure and ground state.", "r²SCAN can choose the wrong magnetic order in a metal."], "caution": "The crystal's structure or ground state is in some doubt; see the notes after the results.", "structure": {"cell": {"a": 9.671, "b": 3.69, "c": 12.524, "beta": 106.62}, "sites": [["Gd", "2e", 0.0424, 0.25, 0.1937], ["Gd", "2e", 0.2156, 0.25, 0.733], ["Gd", "2e", 0.7438, 0.25, 0.9802], ["Gd", "2e", 0.8751, 0.25, 0.5404], ["B", "2e", 0.036, 0.25, 0.9796], ["C", "2e", 0.128, 0.25, 0.8947], ["C", "2e", 0.9502, 0.25, 0.3653], ["Br", "2e", 0.3613, 0.25, 0.5561], ["Br", "2e", 0.5342, 0.25, 0.1324], ["Br", "2e", 0.7152, 0.25, 0.7285]], "relaxed_in": "r²SCAN", "starting_structure": "a measured one from the Crystallography Open Database"}, "values": {"unscreened_plasma_energy_of_free_electrons_eV": 1.86, "least_unscreened_plasma_energy_over_polarisations_eV": 0.45, "polarisation_of_plasmon_and_onset": "in the direction in which the crystal conducts best", "lowest_plasmon_eV": 16.67, "interband_onset_eV": null, "reflectance_percent": {"450 nm": 23, "550 nm": 24, "633 nm": 25, "650 nm": 25}, "permittivity_at_633_nm": {"ε1": 6.3, "ε2": 4.5}, "interband_ε2": {"0.5 eV": 11, "0.75 eV": 5.0, "1 eV": 5.2, "1.25 eV": 4.0, "1.5 eV": 3.3, "2 eV": 4.5, "3 eV": 4.2, "5 eV": 4.6}, "colour_CIELAB": {"L*": 57, "a*": 0, "b*": 1, "C*": 1}, "sunlight_absorbed_by_an_opaque_piece_percent": 73, "daylight_through_a_10_nm_film_percent": 62, "width_of_hyperbolic_range_eV": 0.15, "absorption_of_a_small_sphere_in_water_um2_per_um3": {"400 to 700 nm": 12, "700 to 1350 nm": 7.3}, "mean_interband_ε2_from_800_to_2500_nm": 5.3}, "ground_state": {"method": "r²SCAN", "program": "dft", "energy_above_hull_meV_per_atom": 0, "magnetic_order": "ferromagnetic", "kind_of_order_is_decided_in_this_method": false}, "notes_on_the_results": {"notes": ["The free electrons' plasma energy is 1.86 eV (2.5 along b, 1.9 along c and 0.4 perpendicular to the bc plane). The plasmon is given for light polarised in the direction in which the crystal conducts best. That polarisation's ε₁ first rises through zero at 1.11 eV, but with an ε₂ of 4.1 that is too damped to count as a plasmon. With such a loss a zero counts only if its width is under a fifth of its energy, and this one's width is 0.60 eV. The lowest zero that is sharp, or has little loss, is the plasmon at 16.67 eV.", "Up to 8 eV, the mean ε₂ of the transitions between bands has local peaks of 11 at 0.5 eV and 5.1 at 3.8 eV. For light polarised in the direction in which the crystal conducts best, the ε₂ of the transitions between bands is already over 1 at 0.3 eV, the lowest energy that is looked at, so no onset is given. A clear window, in which it stays under 1 just above the plasmon, is looked for only where the plasmon lies under 5 eV.", "At 633 nm, depending on the polarisation, the reflectance runs from 24 to 27%, a contrast of 3 points.", "Between 0.5 and 5 eV, a small sphere of it in water absorbs with its most prominent peak at 1.08 eV, where its cross-section for each volume is 8.7 μm² per μm³ and ε is −0.45 + 4.5i for the polarisation that absorbs most. By 5 eV that cross-section has risen further, to 28. The sphere's plasmon needs ε₁ near −3.5 and a small ε₂.", "From 0.61 eV to 0.76 eV the crystal is hyperbolic: ε₁ is negative for one polarisation and positive for another, and in both larger in size than ε₂. The loss matters least at 0.68 eV, where ε is −12 + 9.5i along b and 8.3 + 0.81i perpendicular to the bc plane. Its lower end is set by the negative ε₁, and just beyond it ε is −16 + 16i along b. Its upper end is set by the negative ε₁, and just beyond it ε is −6.3 + 6.7i along b.", "The remaining notes are on the crystal's structure and ground state.", "The magnetic order is undecided, since the lowest states are too close to rank with confidence."]}, "run_times": {"this_property": ["r²SCAN single point with independent-particle optics (20 atoms, 216 k-points, 108-point k-mesh for the optics, 351 bands, k·p interpolation between the k-points, spin-polarised): 4.6 min on 16 vCPUs (AMD EPYC)."]}}